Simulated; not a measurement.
{"film": "amorphous In–Ga–Zn oxide (In:Ga:Zn = 2:3:1)", "defect": "two H in an oxygen vacancy", "method": "Plane-wave PAW DFT in VASP 6.6.1, with the potentials In_d, Ga_d_GW, Zn, O and H, at 450 eV, in a periodic amorphous cell of about 72 metal atoms, made self-consistent at the one k-point (¼, ¼, ¼). Each run begins with a rough one in PBEsol, which in a charged cell gives a BRMIX warning, as it starts from neutral atoms. Every run is a single point at a structure that r²SCAN relaxed in our DFT code, in a cell that a learned potential had quenched. A defect's structure is a minimum from a search about one site. It needn't be the lowest there, nor its charge the stable one. The cell has one defect for about 100 O, and a uniform background cancels any charge. Its O are matched to the perfect film's by the least movement, which also names any vacant site, and a distance from the defect is from the nearest of that site and its H. r²SCAN and LAK are meta-GGAs, and HSE06 is a screened hybrid. A quadrupole coupling, as NMR sees it, is C_Q = eQV_zz/h, where V_zz is the largest principal value in size of the electric field gradient at the nucleus, with the atoms at rest and no spin. η is that tensor's asymmetry, from 0 to 1, and near 1 the sign of C_Q means little. Q is 2.85783 for ²H, −25.58 for ¹⁷O, 772 for ¹¹⁵In, 107 for ⁷¹Ga and 122 for ⁶⁷Zn, in mb (Pyykkö, Mol. Phys. 116, 1328, 2018), the last good to 8%. The cores are frozen, so their polarisation is left out. The atoms described are any H, any hydroxyl's O, the nearest metal to any H on metal and, where electrons are trapped, the nearby metal or pair of metals whose spheres gain most s electrons in r²SCAN. Beside an H, those must also match the metals that hold the electrons in our DFT code. If that leaves no O or no metal, the most changed one is added, which is that within 4 Å whose 1s level the defect moves most, up or down. In, Ga and Zn count as bonded to O within 2.65, 2.35 and 2.5 Å, and to H within 2.45, 2.2 and 2.25, and H to O within 1.3.", "film's_making": "The film is modelled by 8 cubic, periodic and stoichiometric cells of 174 atoms, with no surface and no hydrogen of their own. A learned potential cooled each from a melt, at 10 K/ps from 1,900 to 700 K, at no pressure. r²SCAN relaxed the cells to zero pressure, though a cube keeps a shear stress of about 1 GPa, and aged them: it put a vacancy (neutral, and +2) or a proton at each O, or a hydride beside each metal atom, relaxed, undid that and relaxed again, and kept any form that was over 0.04 eV lower with no O–O or metal–metal bond. A wider search can still find lower ones. A sputtered or ALD film isn't made so, and its structure may differ.", "known_errors": "Against PySCF's r²SCAN with all electrons in 11 small molecules, the gradients at In, Ga and Zn were on average 10 to 12% too small with the usual potentials, and 2 to 4% with semicore ones, which free the next s and p shells. With either they were about 4% too small at O, and 3% too large at H. In four cells of amorphous InGaZnO₄, semicore potentials raised In's by 10%, Ga's by 9% and Zn's by 4%. No value here is corrected for that. In five defects' cells with the usual potentials, a cutoff of 600 eV or four k-points moved an element's in r²SCAN by under 1% on average. No larger cell was tried, and no second code has repeated a film.", "lab_check": "Against seven measured couplings of Zn, Ga and O in crystalline oxides and hydroxides, r²SCAN's median miss was 20%, which misses our bar of 15%, LAK's 20% and HSE06's 18%. r²SCAN's were 20 to 26% too small at three Ga, 43% at the one Zn, and up to 17% too large at three O. With semicore potentials, which we tried afterwards, its median miss was 18%. We found none at In or H, or in a film.", "series": "Quadrupole couplings: pairs of H in oxygen vacancies in amorphous In–Ga–Zn oxide (In:Ga:Zn = 2:3:1)", "cell": {"name": "cell 7, site 124", "atoms_with_no_defect": "In24 Ga36 Zn12 O102", "side_Å": 12.98, "film's_density_g/cm³": 5.81}, "charge": "+2", "hydrogen_is": "one H on metal and a hydroxyl", "metals_about_the_vacant_site_in_the_perfect_film": "InGa2", "atoms_within_4_Å_of_the_defect_or_described_below,_by_their_numbers_in_this_cell,_xyz_in_Å": "the vacant site: -0.09 -0.26 -0.11; H 173: 0.00 0.00 0.00; H 174: -1.52 -0.72 -2.39; O 92: -2.48 -0.92 -2.52; Ga 27: -0.60 1.53 -0.04; O 131: 0.33 -0.79 -2.59; In 19: 0.70 -1.03 1.47; Ga 53: -2.82 -2.38 -1.39; In 4: -2.94 -0.01 -4.44; O 86: -1.10 -3.03 -1.06; O 145: 0.10 2.19 -1.64; Ga 31: 0.36 -2.71 -2.08; Ga 33: 0.26 -1.14 -4.47; O 148: -0.61 0.10 2.73; O 126: 1.72 -2.34 -0.65; O 83: -2.42 1.50 0.02; O 136: 2.38 0.63 1.62; O 129: -1.41 -1.13 -5.32; O 144: -0.07 2.81 1.15; O 89: -1.80 1.82 -4.09; Ga 47: 1.09 1.02 -2.71; O 172: -0.52 -2.67 1.91; O 99: 0.19 -2.95 -3.90; O 168: -3.34 -1.66 0.13; O 161: 2.67 0.49 -1.84; O 118: 0.74 0.90 -4.55; Ga 24: 2.98 -1.30 -1.59; Zn 63: -3.83 0.16 0.18; In 5: 1.85 2.65 1.96; O 111: 2.25 -1.88 2.55; O 116: -4.71 -0.97 -4.75; O 95: -3.22 -3.84 -4.18; O 121: -3.84 -3.88 -1.65", "about_this_form": ["The film doesn't go back once this defect is undone, so its changes include a lasting rearrangement."], "nuclei": [{"nucleus": "²H of atom 173", "is": "an H on metal", "neighbours_(and_how_many_O_each_metal_has)": "Ga at 1.64 Å (3 O), In at 1.93 Å (4 O); nearest O at 2.73 and 2.73 Å", "C_Q_MHz": {"r²SCAN": 0.076, "LAK": 0.078, "HSE06": 0.078}, "η": {"r²SCAN": 0.23, "LAK": 0.23, "HSE06": 0.22}}, {"nucleus": "²H of atom 174", "is": "a hydroxyl's H", "neighbours_(and_how_many_O_each_metal_has)": "nearest O at 0.983 and 1.86 Å; its O has Ga at 1.88 Å (4 O), In at 2.17 Å (5 O)", "C_Q_MHz": {"r²SCAN": 0.239, "LAK": 0.238, "HSE06": 0.24}, "η": {"r²SCAN": 0.12, "LAK": 0.13, "HSE06": 0.12}}, {"nucleus": "¹⁷O of atom 92", "is": "a hydroxyl's O", "neighbours_(and_how_many_O_each_metal_has)": "Ga at 1.88 Å (4 O), In at 2.17 Å (5 O); H at 0.983 Å", "from_the_defect_Å": 0.98, "in_the_perfect_film": "Ga at 1.84 Å (4 O), Ga at 2.06 Å (5 O), In at 2.08 Å (4 O)", "moved_from_there_Å": 0.52, "in_the_perfect_film_in_r²SCAN": {"C_Q_MHz": 5.23, "η": 0.42}, "C_Q_MHz": {"r²SCAN": 7.32, "LAK": 7.08, "HSE06": 7.5}, "η": {"r²SCAN": 0.56, "LAK": 0.67, "HSE06": 0.53}}, {"nucleus": "⁷¹Ga of atom 27", "is": "the nearest metal to an H on metal", "neighbours": "O at 1.82, 1.83 and 1.86 Å; H at 1.64 Å; nearest metal Ga at 3.01 Å", "from_the_defect_Å": 1.64, "in_the_perfect_film": "O at 1.83, 1.84, 1.84 and 1.86 Å; nearest metal Ga at 3.02 Å", "moved_from_there_Å": 0.13, "in_the_perfect_film_in_r²SCAN": {"C_Q_MHz": 11.8, "η": 0.24}, "C_Q_MHz": {"r²SCAN": 11.8, "LAK": 11.7, "HSE06": 12.2}, "η": {"r²SCAN": 0.23, "LAK": 0.24, "HSE06": 0.27}}], "other_atoms_within_4_Å": {"columns": "the atom (and its neighbours), its distance from the defect in Å, C_Q in MHz in the perfect film in r²SCAN, the same here in r²SCAN, LAK and HSE06, and η here in r²SCAN", "rows": ["O 131 (Ga3) 1.86 4.89 2.78 2.61 2.94 0.95", "In 19 (4 O and 1 H, was 5 O) 1.93 206 220 217 232 0.51", "Ga 53 (4 O) 2.33 20.6 18.1 18.1 18.8 0.43", "In 4 (5 O, was 4 O) 2.58 -170 -224 -222 -238 0.53", "O 86 (InGa2) 2.70 4.58 5.72 5.34 5.96 0.34", "O 145 (InGa2Zn) 2.73 -3.02 2.58 2.40 2.72 0.83", "Ga 31 (5 O) 2.76 -22.0 -17.8 -18.0 -18.5 0.43", "Ga 33 (5 O, was 4 O) 2.77 -8.9 -8.2 -8.3 -8.7 0.54", "O 148 (InGaZn) 2.80 5.27 5.32 5.01 5.48 0.67", "O 126 (Ga3) 2.81 4.20 -2.07 -1.95 -2.16 0.81", "O 83 (Ga2Zn) 2.85 4.85 5.11 4.69 5.35 0.37", "O 136 (In4) 2.95 -1.65 1.82 1.75 1.84 0.49", "O 129 (InGa2) 2.96 5.61 5.73 5.44 5.88 0.16", "O 144 (In2Ga) 3.04 5.03 4.56 4.22 4.78 0.50", "O 89 (InGa2Zn) 3.07 3.53 3.68 3.49 3.80 0.28", "Ga 47 (5 O) 3.10 18.3 14.8 15.1 15.3 0.56", "O 172 (In2Ga) 3.17 4.82 5.42 5.03 5.66 0.15", "O 99 (Ga3, was Ga2Zn) 3.19 -3.64 3.90 3.65 4.07 0.93", "O 168 (GaZn2) 3.25 4.21 3.99 3.61 4.23 0.83", "O 161 (InGa2) 3.28 -2.87 -2.83 -2.67 -2.96 0.96", "O 118 (InGa3, was InGa2) 3.53 4.59 -2.48 -2.37 -2.59 0.84", "Ga 24 (4 O) 3.56 18.9 -17.6 -17.6 -18.3 0.43", "Zn 63 (4 O) 3.57 24.3 20.8 21.1 21.2 0.36", "In 5 (5 O) 3.78 201 204 203 216 0.51", "O 111 (In2Ga) 3.89 3.97 4.84 4.45 5.14 0.23", "O 116 (In2Zn) 3.97 5.32 4.88 4.43 5.19 0.71", "O 95 (InGa2) 3.97 4.57 4.39 4.06 4.61 0.35", "O 121 (InGa2) 3.99 4.56 5.01 4.71 5.21 0.48"]}, "run_times": ["r²SCAN ground state, with core levels and field gradients, in VASP, 2 runs (174 to 175 atoms): 730 to 748 s each on 16 vCPUs (AMD EPYC).", "LAK ground state, with core levels and field gradients, in VASP (175 atoms): 923 s on 16 vCPUs (AMD EPYC).", "HSE06 ground state, with core levels and field gradients, in VASP (175 atoms): 2,706 s on 16 vCPUs (Intel Xeon)."]}